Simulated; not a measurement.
{"series": "Reduction of M(IV) with 2 × chloride, at a net charge of 0, to M(II), with no proton", "what_changes": "the element M", "about": "These values are gathered from the members' own records, and the series may have further members that aren't given here. A pair of members is compared in the methods that have both. The methods disagree on it if two put it in opposite orders, each by more than any stated margin, and it's otherwise too close to tell if one is within that margin. Signs are counted likewise. A percentage is null where the mean size is within the margin. Agreement between methods doesn't show that they're right.", "quantities": [{"quantity": "standard potential against the hydrogen electrode, in V, with no outer waters", "methods_and_checks": ["Single points in def2-TZVPD and SMD water, with any CCSD(T) in a local approximation (DLPNO) and near its basis limit, on B3LYP-D4's structures and vibrations of the lowest forms that a learned potential proposed, at 25 °C. Each species' form was chosen by ωB97M-V, allowing for outer waters, and so needn't be its lowest without them, or in another method. Against 76 potentials that were measured, or follow from measured constants, ωB97M-V's values with no outer waters were 0.47 V off on average (83% of their mean size), with a mean error of +0.43. The other methods' average misses were: PBE0-D3(BJ) 0.36, r²SCAN-D4 0.27, LC-ωPBE-D3(BJ) 0.44, CCSD(T) 0.29 (on 12). Between like-charged cases that differ only in the ion or the ligand, the 104 changes were off by 29% of their measured mean size, and 99% of the 83 of 0.2 V or more had the right sign. Within one oxidation state, the 46 changes were off by 18% of their measured mean size, and 100% of the 35 of 0.2 V or more had the right sign. The check of ωB97M-V, whose marks were 0.3 V, 50% and 85%, was missed."], "members": [{"member": "Ge", "note": "[GeCl₂(OH)₂(H₂O)] + 2 e⁻ ⇌ [GeCl₂(OH)₂]²⁻ + H₂O.", "ωB97M-V": -0.3, "PBE0-D3(BJ)": -0.47, "r²SCAN-D4": -0.51, "LC-ωPBE-D3(BJ)": -0.6, "CCSD(T)": -0.39}, {"member": "Sn", "note": "[SnCl₂(OH)₂(H₂O)₂] + 2 e⁻ ⇌ [SnCl₂(OH)₂]²⁻ + 2 H₂O.", "ωB97M-V": -0.04, "PBE0-D3(BJ)": -0.15, "r²SCAN-D4": -0.22, "LC-ωPBE-D3(BJ)": -0.3, "CCSD(T)": -0.2}, {"member": "Pt", "note": "[PtCl₂(OH)₂(H₂O)₂] + 2 e⁻ ⇌ [PtCl₂(OH)₂]²⁻ + 2 H₂O.", "ωB97M-V": 0.86, "PBE0-D3(BJ)": 0.66, "r²SCAN-D4": 0.47, "LC-ωPBE-D3(BJ)": 0.69, "CCSD(T)": 0.69}], "agreement": {"margin": 0.05, "all methods": {"on_each_member's_sign": {"agree": 2, "disagree": 0, "too_close_to_tell": 1}, "on_each_pair's_order": {"agree": 3, "disagree": 0}}, "PBE0-D3(BJ) against ωB97M-V": {"on_each_member's_sign": {"agree": 2, "disagree": 0, "too_close_to_tell": 1}, "on_each_pair's_order": {"agree": 3, "disagree": 0}, "mean_difference": -0.16, "mean_absolute_difference_as_percent_of_the_mean_size": 40.0, "mean_absolute_difference_in_changes_between_members_as_percent_of_their_mean_size": 7.8}, "r²SCAN-D4 against ωB97M-V": {"on_each_member's_sign": {"agree": 2, "disagree": 0, "too_close_to_tell": 1}, "on_each_pair's_order": {"agree": 3, "disagree": 0}, "mean_difference": -0.26, "mean_absolute_difference_as_percent_of_the_mean_size": 65.0, "mean_absolute_difference_in_changes_between_members_as_percent_of_their_mean_size": 18.1}, "LC-ωPBE-D3(BJ) against ωB97M-V": {"on_each_member's_sign": {"agree": 2, "disagree": 0, "too_close_to_tell": 1}, "on_each_pair's_order": {"agree": 3, "disagree": 0}, "mean_difference": -0.243, "mean_absolute_difference_as_percent_of_the_mean_size": 60.8, "mean_absolute_difference_in_changes_between_members_as_percent_of_their_mean_size": 11.2}, "CCSD(T) against ωB97M-V": {"on_each_member's_sign": {"agree": 2, "disagree": 0, "too_close_to_tell": 1}, "on_each_pair's_order": {"agree": 3, "disagree": 0}, "mean_difference": -0.14, "mean_absolute_difference_as_percent_of_the_mean_size": 35.0, "mean_absolute_difference_in_changes_between_members_as_percent_of_their_mean_size": 6.9}}}]}